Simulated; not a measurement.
{"material": "amorphous SiO₂/largely crystalline HfO₂ with an oxide layer of 50% Lu and 50% Nb", "family": "dipole layers between amorphous silica and largely crystalline hafnia", "design": {"dopant": "Nb", "codopant": "Lu", "share": 50}, "added_cations_1e14_per_cm2": {"Lu": 3.63, "Nb": 3.63}, "method": "Learned potentials made this structure. NEP89 quenched the two films, and PET-MAD relaxed them, and then, with every mass set to 25 u, melted the middle of the stack at 5000 K, held it at 3200 K for 4.5 ps, cooled it to 1400 K in 9 ps and then to 100 K, and relaxed it. r²SCAN at 500 eV (PAW, Γ point, dipole correction) then relaxed it for up to 12 steps, towards 0.12 eV/Å. Atoms tagged 0 stayed where the potentials put them, and those tagged 2 moved as one body. The undoped stacks' and crystalline oxides' values were calculated beforehand in the DFT code, with the same PAW files. A threshold shift is the vacuum step of a blank, which is the same stack with a layer of HfO₂, less this stack's.", "check_against_measurements": "This method missed its check: for six elements, differences between mean shifts were 0.32 V off, where 0.25 was allowed and predicting no change gives 0.44. That supports a large change's direction, and not its size. The other quantities are unchecked. No measured shift was compared for Lu. No measured shift was compared for Nb.", "limits": "There is no silicon channel, gate metal or fixed charge, and the layer was put at the interface by hand. The potentials have no explicit long-range electrostatics. PET-MAD's energies favour large dipoles more than r²SCAN's do, so it probably exaggerates differences between layers. The slab's free faces can set its gap. The melt's height is fixed by an assumed volume for each oxide, which the added thickness mostly repeats.", "note": "This is one small glass. Its step scatters from glass to glass by 0.6 to 1.2 V, depending on the layer, so only the mean of many is a prediction. A state's shares are as the DFT code divides it among the atoms, and another division would give other shares.", "zero_of_the_shifts": "The blank only adds HfO₂ to HfO₂, which should shift nothing, yet its vacuum step lies 0.26 ± 0.05 V from that of the stack with no layer, for an unknown cause. So the zero of these shifts is unsure by about that much, and those from the blank were mostly more negative than the measured ones.", "threshold_shift_of_all_cells_V": {"mean": 0.104, "standard_error": 0.074, "cells": 128, "mean_from_the_stack_with_no_layer": 0.369}, "r2SCAN": {"vacuum_step_hafnia_less_silica_eV": -1.72, "slab_gap_eV": 3.419, "highest_filled_state_shares": {"O": 0.92, "Si": 0.04, "Hf": 0.0, "Lu": 0.03, "Nb": 0.0}, "lowest_empty_state_shares": {"O": 0.34, "Si": 0.01, "Hf": 0.02, "Lu": 0.0, "Nb": 0.63}, "threshold_shift_V": 0.136, "largest_force_left_eV_per_angstrom": 0.113, "dopants": {"Lu": {"effective_coordination_number": 5.84, "oxygen_bond_angstrom": 2.242, "share_of_its_oxygens_on_Si": 0.45, "share_of_its_oxygens_on_Hf": 0.45}, "Nb": {"effective_coordination_number": 4.75, "oxygen_bond_angstrom": 1.914, "share_of_its_oxygens_on_Si": 0.31, "share_of_its_oxygens_on_Hf": 0.44}}, "Si_O_Si_bridges": 41, "oxygens_on_one_Si": 14, "O_O_bonds": 0}, "structure_from_the_learned_potentials": {"cell_angstrom": [10.5, 10.5, 29.0], "elements": "O O Si O O O O Si O O O Si O O O Si O Si Si O O O O O O O Si O Si Si O O O Si O O Si O Si O Si O O O O Si O O Si O Si O O O O Si O O Si O O Si Si O O Si Si O Si Si O O O Hf O Hf O Hf Hf Hf Hf Hf O O O O O Hf O O O O O O O Hf O Hf O Hf O Hf O O Hf O Hf O Hf O O O Hf O O O O Hf O O O O O Hf O Hf Hf O O O Hf O Hf O O O O Hf O Hf O O O O O O O O O Lu Nb O Nb O O Lu O O O Nb Nb O O Lu O Lu O O", "tags": "011101100111100111110100110110010101000001100110000011000111101100001101111222121222221211121211222122211122121111222122121211211211111122222121111111111111111111111111", "positions_angstrom": [[8.967, 6.445, 8.05], [9.891, 8.888, 11.895], [10.103, 3.434, 10.93], [4.936, 6.616, 9.719], [9.405, 0.626, 7.936], [10.01, 5.238, 14.733], [9.365, 4.683, 10.19], [9.169, 3.607, 6.181], [5.308, 5.463, 5.223], [7.969, 8.083, 15.829], [5.984, 1.753, 14.167], [8.266, 8.762, 11.776], [3.89, 8.008, 11.529], [7.286, 8.563, 7.814], [1.901, 3.538, 7.463], [0.449, 10.132, 11.807], [8.214, 10.494, 9.835], [2.001, 4.348, 8.878], [9.676, 10.233, 9.206], [2.834, 9.475, 9.563], [4.008, 9.13, 7.303], [3.643, 4.571, 8.844], [6.119, 5.39, 7.655], [0.86, 5.498, 8.724], [4.396, 0.078, 11.363], [9.01, 2.208, 11.028], [3.455, 10.267, 8.298], [4.923, 4.274, 14.387], [3.282, 9.437, 11.117], [6.698, 5.622, 6.103], [3.082, 10.198, 5.141], [0.325, 0.172, 10.251], [2.336, 0.606, 7.475], [7.822, 1.024, 11.004], [7.866, 4.524, 5.756], [7.719, 10.318, 12.141], [9.377, 0.523, 6.31], [7.292, 7.122, 5.748], [1.704, 3.716, 5.861], [3.676, 7.601, 5.008], [1.979, 0.696, 5.88], [1.973, 9.614, 12.04], [7.705, 7.902, 13.056], [3.804, 6.419, 7.187], [4.608, 0.813, 8.821], [10.058, 3.78, 14.051], [6.391, 1.69, 10.703], [8.884, 2.026, 5.857], [8.414, 7.812, 8.725], [9.402, 3.874, 7.767], [4.685, 5.792, 8.378], [0.396, 0.261, 5.732], [1.176, 3.394, 10.165], [0.254, 0.756, 12.912], [2.661, 4.949, 5.298], [9.754, 5.168, 8.671], [0.123, 4.007, 5.499], [0.131, 3.779, 12.462], [9.428, 0.414, 16.879], [4.963, 4.782, 18.135], [7.955, 7.896, 10.358], [7.172, 8.71, 6.18], [7.006, 7.969, 14.52], [3.917, 2.615, 10.81], [8.358, 9.813, 5.811], [4.127, 9.036, 5.686], [3.829, 6.07, 5.604], [2.122, 2.226, 5.304], [3.903, 6.495, 10.98], [4.808, 1.367, 10.402], [5.762, 9.239, 5.514], [9.796, 8.698, 8.735], [9.598, 4.532, 18.121], [5.754, 5.096, 16.3], [2.417, 7.038, 18.342], [3.907, 9.303, 22.458], [0.405, 5.422, 23.938], [2.154, 1.466, 23.561], [3.956, 8.32, 18.822], [7.402, 4.059, 22.468], [5.516, 5.619, 19.903], [2.155, 6.718, 23.566], [9.145, 5.469, 21.986], [7.407, 7.867, 23.992], [9.143, 0.218, 21.975], [0.405, 7.864, 23.988], [0.501, 6.784, 19.975], [0.404, 4.056, 22.463], [7.557, 9.463, 20.283], [0.352, 9.529, 20.211], [5.637, 2.822, 16.473], [5.658, 8.188, 22.177], [3.116, 3.082, 16.211], [2.154, 5.468, 21.982], [0.624, 3.07, 15.068], [0.602, 8.028, 18.379], [7.402, 2.614, 23.99], [7.404, 9.305, 22.458], [9.151, 2.942, 22.174], [9.258, 5.586, 19.819], [9.154, 8.188, 22.174], [0.404, 9.304, 22.459], [7.399, 0.172, 23.932], [0.394, 4.284, 20.361], [7.305, 8.298, 17.989], [0.292, 1.584, 20.248], [9.15, 1.468, 23.56], [5.653, 2.942, 22.176], [1.978, 0.319, 19.849], [5.656, 5.471, 21.984], [4.572, 1.706, 19.256], [5.87, 7.466, 19.186], [0.412, 2.996, 18.772], [2.926, 2.439, 13.518], [3.906, 0.169, 23.931], [2.156, 2.939, 22.171], [0.405, 2.612, 23.983], [9.1, 0.385, 19.864], [5.652, 0.219, 21.972], [3.905, 7.863, 23.988], [7.39, 4.857, 20.228], [2.155, 8.189, 22.174], [6.92, 6.361, 17.259], [5.656, 6.718, 23.571], [4.265, 8.451, 16.771], [3.754, 3.106, 18.215], [5.652, 1.465, 23.561], [8.953, 7.216, 18.617], [3.813, 4.23, 20.269], [0.396, 0.171, 23.931], [5.923, 0.413, 19.843], [2.086, 1.85, 18.498], [2.224, 5.659, 19.861], [5.908, 9.795, 18.183], [2.123, 9.488, 18.36], [3.884, 9.728, 20.296], [7.401, 5.422, 23.948], [9.153, 6.719, 23.57], [3.901, 2.611, 23.99], [3.905, 4.055, 22.465], [2.152, 0.216, 21.978], [9.056, 9.704, 17.956], [3.904, 5.421, 23.94], [1.956, 4.374, 18.19], [3.463, 0.469, 15.175], [8.095, 0.9, 16.056], [3.731, 5.847, 15.935], [7.581, 4.264, 15.854], [3.835, 6.835, 20.304], [1.613, 5.114, 15.986], [4.266, 2.547, 14.79], [2.326, 5.289, 13.828], [3.936, 6.144, 14.052], [0.42, 6.848, 16.748], [4.5, 5.6, 12.229], [8.953, 5.974, 16.474], [6.031, 9.311, 14.563], [0.188, 0.075, 16.004], [7.518, 1.557, 19.832], [7.307, 2.424, 15.292], [4.279, 9.287, 15.194], [2.505, 5.74, 10.753], [9.651, 1.598, 17.981], [2.676, 3.889, 11.882], [3.392, 8.017, 14.161], [1.336, 1.131, 14.608], [5.96, 6.696, 14.691], [8.682, 2.887, 14.024]]}, "structure_after_r2SCAN": {"cell_angstrom": [10.5, 10.5, 29.0], "elements": "O O Si O O O O Si O O O Si O O O Si O Si Si O O O O O O O Si O Si Si O O O Si O O Si O Si O Si O O O O Si O O Si O Si O O O O Si O O Si O O Si Si O O Si Si O Si Si O O O Hf O Hf O Hf Hf Hf Hf Hf O O O O O Hf O O O O O O O Hf O Hf O Hf O Hf O O Hf O Hf O Hf O O O Hf O O O O Hf O O O O O Hf O Hf Hf O O O Hf O Hf O O O O Hf O Hf O O O O O O O O O Lu Nb O Nb O O Lu O O O Nb Nb O O Lu O Lu O O", "tags": "011101100111100111110100110110010101000001100110000011000111101100001101111222121222221211121211222122211122121111222122121211211211111122222121111111111111111111111111", "positions_angstrom": [[8.967, 6.445, 8.05], [9.96, 8.83, 11.83], [10.14, 3.372, 10.88], [4.913, 6.637, 9.704], [9.405, 0.626, 7.936], [10.159, 4.985, 14.693], [9.402, 4.651, 10.195], [9.169, 3.607, 6.181], [5.308, 5.463, 5.223], [8.162, 7.798, 15.785], [6.155, 1.56, 14.055], [8.331, 8.703, 11.76], [3.861, 7.974, 11.53], [7.286, 8.563, 7.814], [1.901, 3.538, 7.463], [0.476, 10.106, 11.764], [8.254, 10.436, 9.841], [2.003, 4.344, 8.87], [9.706, 10.215, 9.183], [2.843, 9.472, 9.566], [4.008, 9.13, 7.303], [3.644, 4.572, 8.844], [6.119, 5.39, 7.655], [0.86, 5.498, 8.724], [4.448, 0.033, 11.348], [9.039, 2.161, 10.993], [3.455, 10.267, 8.298], [5.068, 4.068, 14.29], [3.31, 9.417, 11.112], [6.698, 5.622, 6.103], [3.082, 10.198, 5.141], [0.372, 0.152, 10.213], [2.336, 0.606, 7.475], [7.861, 0.964, 11.009], [7.866, 4.524, 5.756], [7.783, 10.254, 12.145], [9.377, 0.523, 6.31], [7.292, 7.122, 5.748], [1.704, 3.716, 5.861], [3.676, 7.601, 5.008], [1.979, 0.696, 5.88], [2.02, 9.659, 12.061], [7.828, 7.788, 13.022], [3.804, 6.419, 7.187], [4.608, 0.813, 8.821], [10.194, 3.54, 13.997], [6.434, 1.63, 10.702], [8.884, 2.026, 5.857], [8.414, 7.812, 8.725], [9.402, 3.874, 7.767], [4.685, 5.792, 8.378], [0.396, 0.261, 5.732], [1.199, 3.348, 10.109], [0.231, 0.712, 12.875], [2.661, 4.949, 5.298], [9.754, 5.168, 8.671], [0.123, 4.007, 5.499], [0.239, 3.639, 12.406], [9.614, 0.119, 16.777], [5.137, 4.498, 18.057], [7.976, 7.858, 10.348], [7.172, 8.71, 6.18], [7.166, 7.759, 14.5], [3.97, 2.58, 10.8], [8.358, 9.813, 5.811], [4.127, 9.036, 5.686], [3.829, 6.07, 5.604], [2.122, 2.226, 5.304], [3.923, 6.46, 10.993], [4.852, 1.328, 10.394], [5.762, 9.239, 5.514], [9.805, 8.684, 8.707], [9.795, 4.22, 18.052], [5.921, 4.854, 16.23], [2.602, 6.729, 18.308], [4.101, 8.965, 22.382], [0.6, 5.084, 23.862], [2.348, 1.128, 23.485], [4.142, 7.984, 18.782], [7.597, 3.721, 22.392], [5.721, 5.297, 19.822], [2.35, 6.38, 23.49], [9.339, 5.131, 21.91], [7.601, 7.528, 23.917], [9.337, -0.12, 21.899], [0.599, 7.526, 23.912], [0.693, 6.448, 19.925], [0.599, 3.718, 22.387], [7.765, 9.138, 20.195], [0.542, 9.198, 20.147], [5.783, 2.552, 16.372], [5.852, 7.85, 22.101], [3.276, 2.854, 16.131], [2.348, 5.13, 21.906], [0.788, 2.818, 14.974], [0.783, 7.707, 18.339], [7.596, 2.276, 23.914], [7.598, 8.967, 22.382], [9.346, 2.604, 22.098], [9.453, 5.259, 19.748], [9.348, 7.85, 22.098], [0.598, 8.966, 22.383], [7.593, -0.166, 23.856], [0.587, 3.951, 20.294], [7.496, 8.011, 17.961], [0.485, 1.261, 20.176], [9.345, 1.13, 23.484], [5.847, 2.604, 22.1], [2.174, -0.004, 19.775], [5.85, 5.132, 21.908], [4.83, 1.411, 19.137], [6.062, 7.168, 19.157], [0.613, 2.678, 18.702], [3.06, 2.231, 13.444], [4.1, -0.169, 23.855], [2.35, 2.601, 22.095], [0.599, 2.274, 23.907], [9.31, 0.063, 19.782], [5.846, -0.119, 21.896], [4.099, 7.525, 23.912], [7.584, 4.524, 20.157], [2.349, 7.851, 22.098], [7.081, 6.084, 17.214], [5.85, 6.38, 23.495], [4.456, 8.172, 16.751], [3.959, 2.806, 18.13], [5.847, 1.126, 23.485], [9.142, 6.906, 18.578], [4.008, 3.891, 20.188], [0.591, -0.167, 23.855], [6.131, 0.11, 19.773], [2.314, 1.553, 18.47], [2.417, 5.332, 19.798], [6.136, 9.514, 18.106], [2.294, 9.181, 18.292], [4.078, 9.42, 20.224], [7.596, 5.084, 23.872], [9.348, 6.381, 23.494], [4.096, 2.273, 23.914], [4.099, 3.717, 22.389], [2.346, -0.122, 21.902], [9.266, 9.404, 17.864], [4.099, 5.083, 23.864], [2.137, 4.068, 18.122], [3.662, 0.272, 15.148], [8.258, 0.634, 16.003], [3.906, 5.604, 15.9], [7.733, 3.999, 15.794], [4.038, 6.496, 20.255], [1.795, 4.81, 15.943], [4.427, 2.333, 14.688], [2.47, 5.094, 13.796], [4.088, 5.958, 14.022], [0.603, 6.536, 16.716], [4.638, 5.574, 12.188], [9.118, 5.688, 16.429], [6.206, 9.108, 14.611], [0.35, -0.203, 15.856], [7.736, 1.236, 19.766], [7.468, 2.156, 15.22], [4.448, 9.076, 15.205], [2.539, 5.672, 10.81], [9.882, 1.282, 17.889], [2.662, 3.772, 11.877], [3.555, 7.829, 14.155], [1.516, 0.881, 14.482], [6.128, 6.479, 14.647], [8.821, 2.655, 13.956]]}, "run_times": ["melt and quench of 2 cells with the learned potential PET-MAD, 64 runs (168 atoms): 2,389 to 7,216 s each on 4 vCPUs (AMD EPYC, Intel Xeon).", "r²SCAN relaxation, 128 runs (168 atoms): 129 to 948 s each on 16 vCPUs (AMD EPYC, Intel Xeon).", "HSE06 single point, 4 runs (168 atoms): 418 to 875 s each on 16 vCPUs (AMD EPYC, Intel Xeon)."]}